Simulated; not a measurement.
{"material": "SnS on SnS₂", "family": "stacked monolayers of unlike semiconductors", "design": {"first": "SnS2", "second": "SnS"}, "what": "The band offsets of one monolayer on another. The barrier for an electron is the second sheet's conduction edge less the first's, and for a hole the first's valence edge less the second's. Where a sheet's two faces are of different elements, the one named last faces the other sheet. A polar sheet's free structure may be given either way up. No sheet's stability was tested. Structures are Cartesian, in Å.", "method": "The programs are VASP 6.6.1 (our patched build r9) and our DFT code, both without spin polarisation. Each free sheet is relaxed in r²SCAN+rVV10 in VASP, within its structure type, after a rough relaxation in PBEsol. Its band edges against the vacuum are from HSE06 in VASP, plus a shift by spin–orbit coupling. Its r²SCAN edges, which are given for comparison, are also VASP's, without the coupling. For SnS₂, the spin–orbit shift is from r²SCAN in VASP. For SnS, the spin–orbit shift is from r²SCAN in VASP. A slightly strained common cell gives the spacing, the binding and the dipole that joining makes, which is added to the offsets. The stack is relaxed in r²SCAN+rVV10 in VASP, with no dipole correction, and then in our DFT code, with a dipole correction, to forces of 0.03 eV/Å. Its binding and dipole are from single points in r²SCAN+rVV10 in our DFT code, with a dipole correction and without spin–orbit coupling. The common cell stands for a twisted or incommensurate stack, on which the spacing and binding depend. The sheets' mixing of states and screening of each other are left out, as are excitons, and an alloy is one ordered cell. The check against measurements used only VASP, with spin–orbit shifts from r²SCAN, so the steps in our DFT code are untested against measurement.", "check_against_measurements": {"summary": "No barrier for electrons was scored against a measurement in this family. Five between dichalcogenides of Mo, W or Pt were missed by 0.07 eV on average (Baranowski 2017, Li 2021, Catanzaro 2023, Zhao 2024, Zhang 2025). The one that was found for another sheet, from MoS₂ into BN, is converted from two measurements for holes that disagree (Xing 2020, Huberich 2026), and the calculation is 1.3 eV under their mean. The barrier for holes failed its check, mostly through doubtful measurements that it missed by up to 2.8 eV, as from WSe₂ into SnS₂ (Zribi 2019). It was 0.4 to 0.5 eV too small into BN from three dichalcogenides (Ulstrup 2019, Sushko 2020, Magorrian 2022), and 0.4 too large from MoSe₂ into PbI₂ (Xiao 2020). From WS₂ into GaS it is 0.97 eV, against 0.58 for stoichiometric GaS and 0.92 for a sulphur-poor film (Lu 2021). The least change below is a guess from those misses. No binding energy was checked.", "properties": {"barrier for electrons": {"bar": "unchecked", "least_change_taken_as_resolved": "0.6 eV"}}, "failed": {"barrier for holes": "an error in a change of 1.12 eV, against a bar of 0.35 and 1.07 for predicting no change, mostly through three doubtful measurements among nine"}}, "caution": "Some of these results are doubtful; see the notes after them.", "first": {"name": "SnS2", "formula": "SnS2", "structure_type": "octahedra, like CdI₂", "edges_against_the_facing_vacuum_eV": {"r2SCAN": {"valence": -7.094, "conduction": -5.125}, "HSE06": {"valence": -7.396, "conduction": -4.936}, "HSE06_with_spin_orbit_shift": {"valence": -7.391, "conduction": -4.934}}, "edges_in_this_cell's_zone": ["0.28 Å⁻¹ from Γ", "M"], "gap_eV": 2.457, "least_direct_gap_eV": 2.74, "vacuum_rise_from_far_to_facing_side_eV": 0.0, "before_relaxing": {"symbols": ["S", "Sn", "S"], "cell": [[3.4892, 0.0, 0.0], [-1.7446, 3.021736, 0.0], [0.0, 0.0, 16.753491]], "positions": [[-0.0, 2.014491, 7.0], [0.0, 0.0, 8.376745], [1.7446, 1.007245, 9.753491]]}, "relaxed": {"symbols": ["S", "Sn", "S"], "cell": [[3.656027, 0.0, 0.0], [-1.828014, 3.166213, 0.0], [0.0, 0.0, 16.933342]], "positions": [[-0.0, 2.110808, 7.0], [-0.0, 0.0, 8.466671], [1.828014, 1.055404, 9.933342]]}}, "second": {"name": "SnS", "formula": "SnS", "structure_type": "puckered, like black phosphorus", "edges_against_the_facing_vacuum_eV": {"r2SCAN": {"valence": -4.925, "conduction": -3.03}, "HSE06": {"valence": -5.128, "conduction": -2.912}, "HSE06_with_spin_orbit_shift": {"valence": -5.123, "conduction": -2.997}}, "edges_in_this_cell's_zone": ["0.56 Å⁻¹ from Γ", "0.66 Å⁻¹ from Γ"], "gap_eV": 2.126, "least_direct_gap_eV": 2.324, "vacuum_rise_from_far_to_facing_side_eV": -0.0, "before_relaxing": {"symbols": ["Sn", "S", "Sn", "S"], "cell": [[4.026, 0.0, 0.0], [0.0, 4.4408, 0.0], [0.0, 0.0, 16.5864]], "positions": [[0.0, 0.177632, 9.5864], [2.013, 2.042768, 9.5864], [2.013, 2.398032, 7.0], [0.0, -0.177632, 7.0]]}, "relaxed": {"symbols": ["Sn", "S", "Sn", "S"], "cell": [[3.966142, 0.0, 0.0], [0.0, 4.347258, 0.0], [0.0, 0.0, 16.953471]], "positions": [[0.0, 0.215361, 9.953471], [1.983071, 1.958268, 9.53263], [1.983071, 2.38899, 7.0], [0.0, 4.131897, 7.420841]]}}, "alignment": "type II, with electrons in SnS₂ and holes in SnS, 0.47 eV apart", "barriers_from_first_into_second_eV": {"electron": 1.652, "hole": -1.983}, "stack": {"principal_strains": [[0.0043, -0.0077], [0.0079, -0.0042]], "spacing_A": 3.212, "rigid_binding_meV_per_A2": 16.2, "rise_of_second_sheet_by_the_dipole_eV": -0.284, "before_relaxing": {"symbols": ["S", "Sn", "S", "S", "Sn", "S", "S", "Sn", "S", "S", "Sn", "S", "S", "Sn", "S", "S", "Sn", "S", "S", "Sn", "S", "S", "Sn", "S", "S", "Sn", "S", "S", "Sn", "S", "S", "Sn", "S", "S", "Sn", "S", "Sn", "S", "Sn", "S", "Sn", "S", "Sn", "S", "Sn", "S", "Sn", "S", "Sn", "S", "Sn", "S", "Sn", "S", "Sn", "S", "Sn", "S", "Sn", "S", "Sn", "S", "Sn", "S", "Sn", "S", "Sn", "S"], "cell": [[9.614849, 0.0, 0.0], [2.867273, 14.397729, 0.0], [0.0, 0.0, 23.765813]], "positions": [[9.708317, 11.198234, 7.0], [9.038233, 13.197919, 8.466671], [7.65133, 11.598171, 9.933342], [6.264428, 9.998424, 7.0], [5.594344, 11.998108, 8.466671], [4.207441, 10.39836, 9.933342], [8.991498, 7.598802, 7.0], [8.321415, 9.598486, 8.466671], [6.934511, 7.998739, 9.933342], [2.820538, 8.798613, 7.0], [2.150455, 10.798297, 8.466671], [10.378401, 9.198549, 9.933342], [5.547609, 6.398991, 7.0], [4.877526, 8.398675, 8.466671], [3.490622, 6.798928, 9.933342], [8.27468, 3.99937, 7.0], [7.604596, 5.999054, 8.466671], [6.217693, 4.399306, 9.933342], [2.10372, 5.199181, 7.0], [1.433637, 7.198865, 8.466671], [9.661582, 5.599117, 9.933342], [4.830791, 2.799559, 7.0], [4.160707, 4.799243, 8.466671], [2.773804, 3.199496, 9.933342], [7.557862, 0.399937, 7.0], [6.887778, 2.399622, 8.466671], [5.500875, 0.799874, 9.933342], [1.386902, 1.599748, 7.0], [0.716818, 3.599432, 8.466671], [8.944764, 1.999685, 9.933342], [6.981246, 13.597856, 7.0], [3.443889, 1.199811, 8.466671], [4.924259, 13.997793, 9.933342], [3.537357, 12.398045, 7.0], [0.0, 0.0, 8.466671], [11.095219, 12.797982, 9.933342], [5.060541, 11.057454, 13.812342], [7.493229, 9.979282, 14.233183], [7.885976, 10.157596, 16.765813], [8.631771, 12.678856, 16.344972], [9.024518, 12.85717, 13.812342], [11.457207, 11.778998, 14.233183], [11.849954, 11.957312, 16.765813], [12.595749, 14.478572, 16.344972], [2.783457, 5.658306, 13.812342], [5.216146, 4.580133, 14.233183], [5.608893, 4.758447, 16.765813], [6.354688, 7.279708, 16.344972], [6.747434, 7.458022, 13.812342], [9.180123, 6.37985, 14.233183], [9.57287, 6.558164, 16.765813], [10.318665, 9.079424, 16.344972], [10.711412, 9.257738, 13.812342], [3.529252, 8.179566, 14.233183], [3.921999, 8.35788, 16.765813], [4.667794, 10.87914, 16.344972], [0.506373, 0.259157, 13.812342], [5.806335, 13.578714, 14.233183], [6.199082, 13.757028, 16.765813], [4.077604, 1.880559, 16.344972], [4.470351, 2.058873, 13.812342], [6.90304, 0.980701, 14.233183], [7.295787, 1.159015, 16.765813], [8.041581, 3.680275, 16.344972], [8.434328, 3.858589, 13.812342], [1.252168, 2.780417, 14.233183], [1.644915, 2.958731, 16.765813], [2.39071, 5.479991, 16.344972]]}, "relaxed": {"symbols": ["S", "Sn", "S", "S", "Sn", "S", "S", "Sn", "S", "S", "Sn", "S", "S", "Sn", "S", "S", "Sn", "S", "S", "Sn", "S", "S", "Sn", "S", "S", "Sn", "S", "S", "Sn", "S", "S", "Sn", "S", "S", "Sn", "S", "Sn", "S", "Sn", "S", "Sn", "S", "Sn", "S", "Sn", "S", "Sn", "S", "Sn", "S", "Sn", "S", "Sn", "S", "Sn", "S", "Sn", "S", "Sn", "S", "Sn", "S", "Sn", "S", "Sn", "S", "Sn", "S"], "cell": [[9.614849, 0.0, 0.0], [2.867273, 14.397729, 0.0], [0.0, 0.0, 23.222582]], "positions": [[9.640708, 11.279686, 7.001121], [8.980892, 13.243247, 8.534844], [7.575313, 11.614003, 9.964084], [6.18199, 10.052664, 6.984982], [5.537351, 12.043713, 8.490258], [4.11803, 10.433624, 9.932461], [8.929622, 7.593663, 7.046072], [8.25505, 9.649373, 8.433322], [6.879055, 8.107898, 9.960752], [2.739466, 8.813305, 7.001811], [11.703843, 10.847288, 8.446572], [10.299921, 9.27696, 9.927734], [5.500029, 6.399988, 7.092493], [4.812957, 8.447323, 8.462988], [3.448271, 6.902181, 10.014192], [8.229082, 4.030498, 7.156934], [7.552094, 6.046998, 8.584373], [6.170808, 4.463298, 10.094922], [2.057042, 5.216077, 7.13123], [1.376203, 7.245919, 8.525873], [9.617801, 5.680166, 10.066642], [4.788399, 2.846893, 7.158988], [4.108672, 4.846155, 8.617694], [2.728905, 3.246313, 10.107062], [7.50442, 0.482864, 7.114643], [6.838106, 2.446868, 8.63245], [5.453887, 0.803708, 10.068385], [1.341018, 1.668488, 7.143719], [0.666211, 3.645827, 8.636728], [8.898599, 2.019557, 10.100093], [6.924263, 13.68319, 7.076967], [3.391894, 1.247867, 8.608082], [4.876433, 14.005939, 10.031223], [3.481098, 12.485257, 7.03758], [9.558768, 0.047147, 8.575097], [11.03763, 12.810352, 9.998165], [5.163849, 10.992896, 13.243098], [7.588296, 9.9058, 13.598066], [7.961966, 10.107579, 16.14289], [8.699317, 12.643131, 15.707862], [9.117925, 12.78871, 13.16632], [11.540324, 11.717627, 13.592033], [11.921875, 11.90266, 16.129488], [0.165759, 0.044524, 15.729503], [2.839206, 5.605224, 13.230957], [5.256644, 4.54813, 13.639874], [5.665574, 4.684035, 16.179621], [6.431728, 7.230729, 15.854079], [6.798621, 7.355535, 13.306908], [9.258271, 6.35476, 13.673795], [9.649674, 6.481959, 16.212192], [10.392664, 9.033881, 15.885066], [10.772747, 9.153247, 13.336108], [3.628564, 8.131132, 13.627412], [4.004931, 8.296592, 16.16958], [4.737838, 10.839447, 15.783828], [0.55234, 0.183034, 13.185747], [5.880086, 13.557708, 13.573351], [6.268985, 13.693637, 16.109213], [4.115471, 1.842982, 15.746338], [4.506801, 2.019569, 13.209138], [6.95205, 0.957764, 13.528316], [7.341974, 1.087826, 16.075118], [8.078816, 3.629941, 15.72839], [8.489517, 3.844533, 13.195735], [1.279773, 2.74181, 13.552515], [1.681576, 2.888024, 16.103009], [2.44938, 5.427488, 15.769706]]}}, "notes_on_the_results": {"warnings": ["Whatever its alignment is said to be, the junction has next to no gap, by HSE06's or r²SCAN's edges or at the k-points of the strained stack. Electrons can then cross between the sheets, which the stack's coarse k-mesh counts badly, so the dipole, the barriers and the type of alignment are unreliable.", "Neither sheet is polar when free, but each distorts in the stack. By our DFT code's single points on each alone, the vacuum level then rises by 0.04 eV across the two (2% of the smaller gap), from the first sheet's side to the second's. The dipole and the barriers leave that step out."]}, "run_times": ["relaxation in r²SCAN+rVV10, in our DFT code (68 atoms): 63 s on 16 vCPUs (AMD EPYC).", "single point in r²SCAN+rVV10, in our DFT code (68 atoms): 42 s on 16 vCPUs (Intel Xeon).", "single point in r²SCAN+rVV10, in our DFT code, 2 runs (32 to 36 atoms): 27 to 64 s each on 8 vCPUs (AMD EPYC, Intel Xeon)."]}